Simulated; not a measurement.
{"formula": "Sr2ZnBiP", "space_group": "P2_1/m", "property": "spin–orbit splittings at the band edges", "method": {"name": "r²SCAN with spin–orbit coupling", "program": "dft", "known_error": "In our tests on 11 semiconductors with no atom heavier than tellurium, r²SCAN's split-off energies were typically 5% under the measured ones (in Carrier and Wei, arXiv:cond-mat/0403409), while its gaps are usually too narrow, and its spin splittings have had only one test against measurement (Sakano et al., arXiv:1205.3005)."}, "notes": ["The bands, and so the gap, were made self-consistent with spin–orbit coupling, with no atom moved.", "The crystal has an inversion, which with time reversal keeps every level twofold, so no band's spins are split.", "Coordinates of k are in the reciprocal axes of the conventional cell.", "The remaining notes are on the crystal's structure and ground state.", "Without spin–orbit coupling, the gap in r²SCAN+rVV10 of a compound of Pb, Bi or Po can be far wider than the real one, as it is in PbTe and Bi₂Te₃.", "With spin–orbit coupling a gap in r²SCAN+rVV10 is usually too narrow, so it needn't be nearer the real one than the gap without."], "values": {"r²SCAN_gap_without_the_coupling_eV": 0.6, "r²SCAN_gap_with_the_coupling_eV": 0.46, "valence_top_at": "Γ", "conduction_bottom_at": "near k = (0.31, 0.48, −0.17)", "valence_spin_splitting_meV": 0, "valence_spin_splitting_coefficient_α_eV_Å": 0, "conduction_spin_splitting_meV": 0, "conduction_spin_splitting_coefficient_α_eV_Å": 0}, "structure": {"cell": {"a": 7.585, "b": 4.484, "c": 9.378, "beta": 106.74}, "sites": [["Sr", "2e", 0.1946, 0.25, 0.3932], ["Sr", "2e", 0.2259, 0.25, 0.9733], ["Zn", "2e", 0.5191, 0.25, 0.74], ["Bi", "2e", 0.6938, 0.25, 0.3014], ["P", "2e", 0.8286, 0.25, 0.8235]], "relaxed_in": "r²SCAN+rVV10", "starting_structure": "a calculated one from the Alexandria database"}, "ground_state": {"method": "r²SCAN+rVV10", "program": "dft", "energy_above_hull_meV_per_atom": 3, "magnetic_order": "none"}, "notes_on_the_results": {"notes": ["Without the coupling, neither edge is a threefold level that lies clear of the other bands, so no split-off energy is given."]}, "run_times": {"this_property": ["r²SCAN single point, 2 runs (10 atoms): 10 s (36 k-points) and 22 s (120 k-points) on 4 vCPUs (AMD EPYC).", "r²SCAN single point with band energies (10 atoms, 72 k-points, bands at 134 k-points): 13 s on 16 vCPUs (AMD EPYC).", "r²SCAN single point with band energies, 2 runs (10 atoms, 72 k-points): 16 s (bands at 16 k-points) and 16 s (bands at 15 k-points) on 4 vCPUs (AMD EPYC).", "r²SCAN+SOC single point with band energies (10 atoms, 50 k-points, with a search for the band edges over many further k-points): 14 s on 16 vCPUs (AMD EPYC).", "Together these used 11 vCPU-minutes."]}}